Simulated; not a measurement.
{"material": "amorphous SiO₂/largely crystalline HfO₂ with an oxide layer of 75% W and 25% Yb", "family": "dipole layers between amorphous silica and largely crystalline hafnia", "design": {"dopant": "W", "codopant": "Yb", "share": 25}, "added_cations_1e14_per_cm2": {"W": 5.44, "Yb": 1.81}, "method": "Learned potentials made this structure. NEP89 quenched the two films, and PET-MAD relaxed them, and then, with every mass set to 25 u, melted the middle of the stack at 5000 K, held it at 3200 K for 4.5 ps, cooled it to 1400 K in 9 ps and then to 100 K, and relaxed it. r²SCAN in VASP at 420 eV (PAW, Γ point, dipole correction) then relaxed it for up to 12 steps, towards 0.12 eV/Å. Atoms tagged 0 stayed where the potentials put them, and those tagged 2 moved as one body. A threshold shift is the vacuum step of a blank, which is the same stack with a layer of HfO₂, less this stack's. The learned potential is poor for open 4f shells, so it melted Lu in place of Yb, and only the DFT relaxation tells the two apart. There Yb is trivalent, with its 4f electrons held in the core, so their levels are left out of the gap. Our DFT code has no PAW file of Eu, Gd or Yb with 4f in the core, so VASP calculated these cells. The undoped ones are our DFT code's.", "check_against_measurements": "This method missed its check: for six elements, differences between mean shifts were 0.32 V off, where 0.25 was allowed and predicting no change gives 0.44. That supports a large change's direction, and not its size. The other quantities are unchecked. No measured shift was compared for W. No measured shift was compared for Yb.", "limits": "There is no silicon channel, gate metal or fixed charge, and the layer was put at the interface by hand. The potentials have no explicit long-range electrostatics. PET-MAD's energies favour large dipoles more than r²SCAN's do, so it probably exaggerates differences between layers. The slab's free faces can set its gap. The melt's height is fixed by an assumed volume for each oxide, which the added thickness mostly repeats.", "note": "This is one small glass. Its step scatters from glass to glass by 0.6 to 1.2 V, depending on the layer, so only the mean of many is a prediction. A state's shares are of its weight inside VASP's PAW spheres, and another division would give other shares.", "zero_of_the_shifts": "The blank only adds HfO₂ to HfO₂, which should shift nothing, yet its vacuum step lies 0.26 ± 0.05 V from that of the stack with no layer, for an unknown cause. So the zero of these shifts is unsure by about that much, and those from the blank were mostly more negative than the measured ones. This layer's mean shift is negative from the blank and positive from the stack with no layer, so the calculation doesn't show which way it moves a threshold.", "threshold_shift_of_all_cells_V": {"mean": -0.183, "standard_error": 0.09, "cells": 126, "mean_from_the_stack_with_no_layer": 0.083}, "r2SCAN": {"vacuum_step_hafnia_less_silica_eV": -0.518, "slab_gap_eV": 2.283, "highest_filled_state_shares": {"O": 0.94, "Si": 0.0, "Hf": 0.06, "Yb": 0.0, "W": 0.0}, "lowest_empty_state_shares": {"O": 0.2, "Si": 0.0, "Hf": 0.11, "Yb": 0.0, "W": 0.69}, "threshold_shift_V": -0.366, "largest_force_left_eV_per_angstrom": 0.268, "dopants": {"W": {"effective_coordination_number": 4.71, "oxygen_bond_angstrom": 1.862, "share_of_its_oxygens_on_Si": 0.03, "share_of_its_oxygens_on_Hf": 0.81}, "Yb": {"effective_coordination_number": 4.72, "oxygen_bond_angstrom": 2.174, "share_of_its_oxygens_on_Si": 0.56, "share_of_its_oxygens_on_Hf": 0.11}}, "Si_O_Si_bridges": 46, "oxygens_on_one_Si": 4, "O_O_bonds": 0}, "structure_from_the_learned_potentials": {"cell_angstrom": [10.5, 10.5, 30.0], "elements": "O Si O O O O Si O O O Si O O Si O O Si Si Si O O Si O O O Si Si O Si O O O Si O O Si Si O O Si O Si O Si O O O O Si Si O O Si O O Si O O Si O O O O O O O Si O O O Si O O O Hf O O O O O Hf O O Hf O O Hf O O O Hf O O O Hf O O O Hf O Hf O O O O O O O O O O O Hf O O Hf Hf Hf O O Hf O O Hf Hf Hf Hf Hf Hf Hf O O O Hf Hf Hf O O O O O O Hf O O O Yb O W O Yb O O O W W O O O O O O O W O W O O O O O W O", "tags": "01001000101100110111010010110011010010011000100000010010000101110110111111221222111211221221211221211122211212222211212222212122211111112111121211111111111111111111111111111", "positions_angstrom": [[7.891, 5.193, 6.228], [9.374, 1.787, 10.259], [6.822, 0.282, 7.957], [1.609, 0.13, 7.908], [1.81, 1.777, 10.18], [0.536, 1.276, 5.786], [8.693, 3.921, 6.892], [8.406, 7.182, 7.929], [3.5, 9.069, 11.941], [0.491, 7.145, 7.821], [8.879, 4.671, 10.013], [7.838, 1.716, 9.772], [2.058, 3.404, 5.278], [9.74, 7.282, 8.868], [9.722, 6.074, 9.986], [7.048, 9.097, 9.925], [4.563, 2.6, 8.166], [3.291, 9.185, 10.276], [3.288, 5.06, 11.535], [7.422, 4.982, 10.655], [5.439, 8.671, 7.661], [0.268, 9.583, 10.81], [3.94, 5.146, 5.139], [1.858, 6.798, 5.548], [3.015, 5.251, 9.912], [4.308, 0.776, 5.838], [6.062, 5.864, 10.827], [1.778, 9.764, 10.208], [6.03, 9.64, 8.811], [7.02, 7.79, 5.755], [5.952, 9.958, 12.13], [3.814, 1.142, 11.908], [7.302, 1.797, 8.224], [9.947, 8.66, 9.745], [4.41, 7.724, 5.393], [0.564, 7.515, 6.225], [6.927, 8.779, 11.535], [9.622, 7.086, 5.597], [4.414, 2.258, 5.089], [3.161, 2.257, 10.936], [9.917, 0.522, 11.202], [1.221, 1.483, 8.71], [6.127, 2.892, 8.264], [3.434, 6.524, 5.875], [4.926, 5.108, 11.696], [3.928, 3.719, 7.212], [5.436, 10.142, 5.48], [4.317, 1.161, 7.429], [8.194, 6.815, 6.348], [3.628, 3.622, 5.623], [8.135, 2.38, 6.94], [2.511, 6.112, 12.449], [0.884, 2.815, 6.207], [3.536, 6.479, 7.485], [10.127, 1.455, 8.873], [1.424, 10.497, 6.286], [8.848, 4.271, 8.452], [2.868, 0.084, 5.55], [5.616, 8.594, 6.044], [9.557, 3.348, 10.768], [0.703, 9.109, 5.967], [6.349, 7.269, 11.568], [2.831, 3.532, 11.846], [4.584, 9.982, 9.657], [10.112, 3.799, 6.118], [4.13, 2.589, 9.702], [3.82, 6.359, 9.046], [1.507, 2.741, 7.723], [5.413, 6.16, 9.348], [8.262, 8.885, 12.373], [4.449, 10.307, 12.545], [3.266, 7.732, 9.675], [4.279, 10.224, 14.14], [1.561, 8.533, 19.509], [10.102, 0.516, 23.382], [8.354, 9.9, 23.095], [0.056, 0.422, 21.133], [6.602, 9.578, 24.906], [8.353, 7.177, 22.903], [8.35, 1.927, 22.895], [3.132, 4.432, 18.436], [6.912, 1.842, 17.596], [4.709, 5.276, 19.584], [4.851, 8.431, 24.484], [6.288, 8.598, 21.212], [2.89, 6.331, 17.805], [1.351, 8.433, 24.487], [1.35, 4.654, 23.097], [8.563, 5.749, 19.497], [4.851, 9.901, 23.092], [8.351, 3.178, 24.481], [1.772, 3.121, 17.441], [8.352, 4.652, 23.095], [9.082, 8.704, 18.184], [10.384, 9.862, 19.459], [3.103, 1.886, 24.851], [3.106, 7.137, 24.86], [7.269, 3.119, 19.939], [6.602, 5.766, 23.386], [3.274, 10.349, 17.378], [6.976, 8.543, 17.583], [10.391, 6.272, 16.459], [4.849, 4.653, 23.096], [6.598, 7.138, 24.854], [6.6, 1.886, 24.849], [3.15, 0.501, 21.212], [6.683, 9.938, 18.938], [4.848, 7.178, 22.9], [4.651, 3.523, 17.329], [4.849, 1.927, 22.895], [10.098, 1.884, 24.854], [1.351, 9.902, 23.094], [3.101, 0.516, 23.38], [1.348, 7.18, 22.905], [9.823, 8.326, 20.75], [7.952, 7.551, 20.816], [8.353, 8.43, 24.486], [2.888, 8.275, 17.871], [3.1, 9.579, 24.907], [1.348, 1.929, 22.897], [4.85, 3.178, 24.481], [10.103, 9.577, 24.91], [10.099, 7.135, 24.863], [1.17, 7.098, 20.829], [10.101, 5.768, 23.389], [1.616, 1.779, 20.734], [1.35, 3.18, 24.483], [6.603, 0.515, 23.379], [3.1, 5.768, 23.388], [8.692, 5.162, 16.64], [5.964, 10.05, 16.226], [10.372, 3.128, 20.586], [6.604, 0.769, 21.105], [4.978, 1.224, 16.983], [4.872, 7.049, 20.726], [6.636, 4.924, 19.406], [6.6, 4.326, 24.909], [6.64, 5.929, 21.278], [0.556, 9.007, 12.291], [8.88, 0.848, 19.184], [3.011, 6.408, 21.25], [10.101, 4.325, 24.911], [4.934, 10.268, 20.483], [3.099, 4.326, 24.911], [2.638, 3.279, 19.986], [3.07, 8.124, 15.282], [9.518, 9.642, 13.727], [10.153, 5.783, 21.302], [10.094, 4.608, 19.69], [5.719, 2.285, 15.256], [1.991, 7.815, 13.414], [8.077, 7.068, 16.555], [7.725, 4.231, 15.211], [4.992, 1.219, 19.079], [1.888, 1.357, 16.985], [4.796, 8.779, 15.314], [6.828, 4.848, 17.429], [9.614, 3.981, 18.039], [0.625, 0.904, 15.89], [6.629, 7.201, 19.105], [0.162, 8.093, 14.639], [4.962, 7.997, 17.053], [1.274, 0.849, 18.819], [7.195, 1.357, 19.337], [5.816, 7.831, 14.351], [5.931, 3.947, 15.85], [8.744, 9.329, 15.683], [4.126, 8.569, 19.619], [4.995, 5.01, 14.918], [0.928, 8.79, 17.125], [1.122, 5.488, 19.336], [9.92, 8.068, 16.416], [3.287, 1.737, 15.906]]}, "structure_after_r2SCAN": {"cell_angstrom": [10.5, 10.5, 30.0], "elements": "O Si O O O O Si O O O Si O O Si O O Si Si Si O O Si O O O Si Si O Si O O O Si O O Si Si O O Si O Si O Si O O O O Si Si O O Si O O Si O O Si O O O O O O O Si O O O Si O O O Hf O O O O O Hf O O Hf O O Hf O O O Hf O O O Hf O O O Hf O Hf O O O O O O O O O O O Hf O O Hf Hf Hf O O Hf O O Hf Hf Hf Hf Hf Hf Hf O O O Hf Hf Hf O O O O O O Hf O O O Yb O W O Yb O O O W W O O O O O O O W O W O O O O O W O", "tags": "01001000101100110111010010110011010010011000100000010010000101110110111111221222111211221221211221211122211212222211212222212122211111112111121211111111111111111111111111111", "positions_angstrom": [[7.891, 5.193, 6.228], [9.371, 1.809, 10.258], [6.822, 0.282, 7.957], [1.609, 0.13, 7.908], [1.804, 1.828, 10.175], [0.536, 1.276, 5.786], [8.693, 3.921, 6.892], [8.406, 7.182, 7.929], [3.446, 8.876, 11.707], [0.491, 7.145, 7.821], [8.878, 4.68, 10.007], [7.837, 1.74, 9.766], [2.058, 3.404, 5.278], [9.74, 7.282, 8.868], [9.739, 6.07, 9.98], [7.009, 9.21, 10.005], [4.563, 2.6, 8.166], [3.178, 9.177, 10.106], [3.364, 5.03, 11.533], [7.403, 4.997, 10.59], [5.439, 8.671, 7.661], [0.204, 9.605, 10.851], [3.94, 5.146, 5.139], [1.858, 6.798, 5.548], [3.089, 5.226, 9.908], [4.308, 0.776, 5.838], [6.112, 5.952, 10.841], [1.692, 9.834, 10.2], [6.03, 9.64, 8.811], [7.02, 7.79, 5.755], [5.824, 9.856, 12.262], [3.692, 0.987, 11.946], [7.302, 1.797, 8.224], [9.911, 8.645, 9.781], [4.41, 7.724, 5.393], [0.564, 7.515, 6.225], [6.957, 8.859, 11.618], [9.622, 7.086, 5.597], [4.414, 2.258, 5.089], [3.181, 2.183, 10.958], [9.907, 0.553, 11.179], [1.221, 1.483, 8.71], [6.127, 2.892, 8.264], [3.434, 6.524, 5.875], [4.984, 5.184, 11.705], [3.928, 3.719, 7.212], [5.436, 10.142, 5.48], [4.317, 1.161, 7.429], [8.194, 6.815, 6.348], [3.628, 3.622, 5.623], [8.135, 2.38, 6.94], [2.516, 6.061, 12.404], [0.884, 2.815, 6.207], [3.536, 6.479, 7.485], [10.124, 1.48, 8.864], [1.424, 10.497, 6.286], [8.848, 4.271, 8.452], [2.868, 0.084, 5.55], [5.616, 8.594, 6.044], [9.545, 3.367, 10.78], [0.703, 9.109, 5.967], [6.582, 7.288, 11.601], [2.974, 3.486, 11.865], [4.528, 9.953, 9.587], [10.112, 3.799, 6.118], [4.166, 2.486, 9.719], [3.791, 6.401, 9.047], [1.507, 2.741, 7.723], [5.382, 6.374, 9.425], [8.259, 9.149, 12.466], [4.265, 10.078, 12.5], [3.015, 7.75, 9.469], [3.767, 9.567, 13.979], [1.67, 7.769, 19.301], [10.191, -0.34, 22.957], [8.444, 9.044, 22.67], [0.129, -0.405, 20.745], [6.692, 8.722, 24.481], [8.442, 6.321, 22.478], [8.439, 1.071, 22.47], [3.172, 3.694, 18.176], [6.946, 1.12, 17.237], [4.786, 4.435, 19.238], [4.94, 7.575, 24.059], [6.422, 7.792, 20.788], [2.95, 5.646, 17.637], [1.44, 7.576, 24.062], [1.44, 3.798, 22.672], [8.618, 4.996, 19.007], [4.94, 9.045, 22.667], [8.44, 2.322, 24.056], [1.766, 2.377, 17.132], [8.441, 3.796, 22.67], [8.946, 7.775, 18.083], [10.425, 8.981, 19.122], [3.192, 1.029, 24.426], [3.195, 6.281, 24.435], [7.492, 2.384, 19.56], [6.691, 4.91, 22.961], [3.315, 9.685, 17.131], [6.924, 7.773, 17.278], [10.363, 5.638, 16.183], [4.938, 3.797, 22.671], [6.687, 6.282, 24.429], [6.69, 1.03, 24.424], [3.214, -0.315, 20.805], [6.554, 9.238, 18.496], [4.937, 6.322, 22.475], [4.668, 2.769, 17.003], [4.938, 1.071, 22.47], [10.187, 1.028, 24.429], [1.44, 9.046, 22.669], [3.19, -0.34, 22.955], [1.437, 6.324, 22.48], [9.948, 7.472, 20.441], [8.068, 6.722, 20.393], [8.442, 7.574, 24.061], [2.886, 7.568, 17.633], [3.189, 8.722, 24.482], [1.437, 1.073, 22.472], [4.939, 2.322, 24.056], [10.192, 8.721, 24.485], [10.188, 6.279, 24.438], [1.245, 6.225, 20.446], [10.19, 4.912, 22.964], [1.675, 0.94, 20.354], [1.439, 2.324, 24.058], [6.692, -0.341, 22.954], [3.189, 4.912, 22.963], [8.667, 4.481, 16.271], [5.876, 9.416, 15.838], [10.441, 2.266, 20.116], [6.736, -0.045, 20.726], [4.98, 0.576, 16.776], [4.959, 6.256, 20.326], [6.704, 4.136, 19.038], [6.69, 3.47, 24.484], [6.739, 5.122, 20.864], [0.523, 9.043, 12.339], [8.902, -0.05, 18.793], [3.098, 5.564, 20.828], [10.19, 3.469, 24.486], [5.032, 9.498, 20.136], [3.188, 3.47, 24.486], [2.695, 2.474, 19.642], [2.828, 7.591, 15.364], [9.594, 9.582, 13.959], [10.178, 4.92, 20.87], [10.116, 3.762, 19.255], [5.697, 1.522, 14.92], [2.015, 7.787, 13.318], [8.027, 6.398, 16.124], [7.749, 3.5, 14.844], [5.069, 0.591, 18.848], [1.854, 0.634, 16.646], [4.603, 8.208, 15.155], [6.841, 4.12, 17.049], [9.633, 3.216, 17.559], [0.592, 0.202, 15.437], [6.602, 6.378, 18.718], [0.109, 7.751, 14.528], [4.936, 7.301, 16.795], [1.259, 0.079, 18.438], [7.266, 0.616, 18.991], [5.408, 7.226, 14.008], [5.95, 3.195, 15.494], [8.626, 8.784, 15.703], [4.194, 7.822, 19.318], [4.992, 4.263, 14.569], [0.752, 8.208, 17.112], [1.168, 4.633, 18.922], [9.839, 7.417, 16.21], [3.286, 1.023, 15.625]]}, "run_times": ["melt and quench of 2 cells with the learned potential PET-MAD, 64 runs (173 atoms): 2,274 to 6,916 s each on 4 vCPUs (AMD EPYC, Intel Xeon).", "r²SCAN relaxation in VASP, 128 runs (173 atoms): 1,358 to 14,206 s each on 16 vCPUs (AMD EPYC, Intel Xeon).", "HSE06 single point in VASP, 4 runs (173 atoms): 2,264 to 3,886 s each on 16 vCPUs (AMD EPYC, Intel Xeon)."]}